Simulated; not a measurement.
{"formula": "Sr2Rh4Sn3Ge", "space_group": "P-4m2", "property": "Bader charges", "method": {"name": "r²SCAN, with Bader's analysis of the density", "program": "our DFT code", "known_error": "In our tests on over 100 crystals, our DFT code's and VASP's mean charges of an element differed by 0.01 e in the median, and by about 0.3 e at most, in perchlorates, where our DFT code's match a calculation with all the electrons."}, "notes": ["Sites are numbered by element in the order of the structure's list, and are given only where an element's atoms differ by 0.05 e or more.", "A Bader charge is not an oxidation state: in a salt it's usually smaller, and in an alloy it also counts how the atoms share the space.", "Our own script averages the atoms' charges, and gives any maximum of the density on a bond between two like atoms of a non-metal or metalloid to those atoms.", "Electrons between the atoms, as in an electride, count as an atom's unless the density has a maximum there.", "The values leave out spin–orbit coupling."], "structure": {"cell": {"a": 4.492, "c": 10.614}, "sites": [["Sr", "2g", 0, 0.5, 0.2517], ["Rh", "1a", 0, 0, 0], ["Rh", "1b", 0.5, 0.5, 0], ["Rh", "2g", 0, 0.5, 0.621], ["Sn", "1c", 0.5, 0.5, 0.5], ["Sn", "2g", 0, 0.5, 0.8715], ["Ge", "1d", 0, 0, 0.5]], "relaxed_in": "r²SCAN", "starting_structure": "a calculated one from the Alexandria database"}, "values": {"mean_charges_e": {"Sr": 1.41, "Rh": -0.9, "Sn": 0.27, "Ge": -0.02}, "charges_of_unlike_sites_e": {"Rh1": -0.78, "Rh2": -0.78, "Rh3": -1.03, "Sn1": 0.38, "Sn2": 0.21}, "mean_basin_volumes_Å3": {"Sr": 18.5, "Rh": 23.0, "Sn": 21.8, "Ge": 19.4}}, "ground_state": {"method": "r²SCAN", "program": "our DFT code", "energy_above_hull_meV_per_atom": 56, "magnetic_order": "none"}, "run_times": {"this_property": ["Our DFT code, r²SCAN single point with Bader charges (10 atoms, 384 k-points): 29 s on 4 vCPUs (AMD EPYC)."]}}